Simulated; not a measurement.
{"formula": "ScN", "space_group": "Fm-3m", "property": "relaxed structure and ground state", "method": {"name": "PBE+D3", "program": "dft", "in_general": "The crystal is relaxed with density functional theory in a plane-wave PAW code, using PBE+D3, with spin. That is PBE, a GGA functional, with the D3(BJ) correction for dispersion forces. DFT starts from a learned potential's guess (PET-MAD or PET-OMat) where that lies near the starting structure, and from the starting structure too where the guess goes far. A few collinear magnetic orders are tried wherever a moment survives, and the relaxation keeps the starting symmetry unless such an order lowers it. All this is at 0 K, for perfectly ordered crystals, without zero-point energy, spin–orbit coupling or a Hubbard U."}, "structure": {"cell": {"a": 4.471}, "sites": [["Sc", "4a", 0, 0, 0], ["N", "4b", 0.5, 0.5, 0.5]], "relaxed_in": "PBE+D3", "starting_structure": "a measured one from the Crystallography Open Database", "before_relaxation": {"space_group": "Fm-3m", "cell": {"a": 4.5}, "sites": [["Sc", "4a", 0, 0, 0], ["N", "4b", 0.5, 0.5, 0.5]]}}, "values": {"volume_Å3_per_atom": 11.17, "density_g_per_cm3": 4.38, "formation_energy_eV_per_atom": -2.07, "band_gap_eV": 0.0, "magnetic_order": "none"}, "measured": ["Measured at an unlisted temperature: a = 4.500 Å (Schuster and Bauer, Journal of the Less-Common Metals 109, 345, 1985; COD 1539297). The relaxed volume is 1.9% smaller."], "notes_on_the_results": {"notes": ["Relaxed ScN: space group Fm-3m, 2 atoms in the primitive cell, 11.17 Å³ per atom, 4.38 g/cm³", "Neighbours: Sc has 6 N at 2.24 Å and 12 Sc at 3.16 Å [ScN₆ octahedron]. N has 6 Sc at 2.24 Å.", "Formation energy: −2.070 eV per atom, from hcp Sc (space group P6_3/mmc) and N₂ molecules.", "Magnetism: no moments. No lower state came from starting with parallel spins.", "Band gap (PBE+D3): none, as the valence and conduction bands overlap, by at least 0.06 eV. The density of states at the Fermi level, averaged over about 0.1 eV, is under 0.02 per eV per atom."]}, "run_times": {"this_calculation": ["PBE+D3 single point, 4 runs (2 atoms): from 2 s (7×7×7 k-mesh, spin-polarised) to 2 s (13×13×13 k-mesh, spin-polarised, light settings) on 4 vCPUs (AMD EPYC), summing to 8 s.", "PBE+D3 relaxation, 2 runs (2 atoms, 4 steps): 3 s (16×16×16 k-mesh) and 4 s (21×21×21 k-mesh) on 4 vCPUs (AMD EPYC).", "PBE+D3 single point with band energies, 3 runs (2 atoms, 2,000 k-points): from 2 s (bands at 5 k-points) to 4 s (bands at 897 k-points) on 4 vCPUs (AMD EPYC), summing to 9 s.", "s-dftd3, D3 dispersion energies at several volumes (2 atoms): 1 s on 4 vCPUs (Intel Xeon).", "Together these used 1.7 vCPU-minutes."]}}